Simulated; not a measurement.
{"formula": "BaGaNbO5", "space_group": "C2/c", "property": "refractive index and optical absorption", "method": {"name": "r²SCAN by independent particles, moved to HSE06's gap, without excitons, local fields, phonons or spin–orbit coupling", "program": "dft", "known_error": "In our tests on 54 crystals with direct gaps over 1.2 eV, it missed the refractive index measured below the gap by 3% on average, while Abbe numbers were about a quarter too high, and absorption near the edge was often only half the measured."}, "notes": ["The onsets share the error of HSE06's gap. In our tests on 35 oxides of early transition metals to which it gave over 4 eV, HSE06's gap was always wider than the measured one, mostly an edge of absorption, by 1.0 eV on average.", "The remaining notes are on the crystal's structure and ground state.", "In a wide-gap oxide of Ti, V, Nb, Ta, Mo or W, the gap in r²SCAN is typically 0 to 15% below the measured edge of absorption, by our tests."], "structure": {"cell": {"a": 7.077, "b": 9.462, "c": 7.559, "beta": 113.8}, "sites": [["Ba", "4e", 0, 0.3314, 0.25], ["Ga", "4e", 0, 0.6895, 0.25], ["Nb", "4a", 0, 0, 0], ["O", "4e", 0, 0.0541, 0.25], ["O", "8f", 0.089, 0.1971, 0.5991], ["O", "8f", 0.2073, 0.4323, 0.9064]], "relaxed_in": "r²SCAN", "starting_structure": "a calculated one from the Alexandria database"}, "values": {"refractive_index_at_long_wavelengths": 2.02, "electronic_permittivity": 4.07, "refractive_index_at_589_nm": 2.07, "refractive_index_at_589_nm_by_polarisation": {"at 7° from a": 2.05, "along b": 2.06, "nearly perpendicular to the ab plane": 2.1}, "birefringence_at_long_wavelengths": 0.038, "birefringence_at_589_nm": 0.043, "abbe_number": 26, "onset_of_direct_absorption_at_1_per_μm_eV": 4.76, "onset_above_band_gap_eV": 0.32, "onset_of_direct_absorption_at_10_per_μm_eV": 5.03, "direct_absorption_at_589_nm_per_μm": 0, "efficiency_of_an_ideal_solar_cell_0.5_μm_thick_by_direct_absorption_percent": 0.0}, "ground_state": {"method": "r²SCAN", "program": "dft", "energy_above_hull_meV_per_atom": 33, "magnetic_order": "none"}, "notes_on_the_results": {"notes": ["Every transition is moved up by 1.02 eV, which makes the least direct gap 4.51 eV, as in HSE06. The band gap in HSE06 is 4.44 eV, and without phonons nothing is absorbed between the two.", "The transition across r²SCAN's least direct gap, at Γ, is forbidden or nearly so: its Kane energy 2|p|²/m is under 0.01 eV. The first transition at that point whose mean Kane energy is 1 eV or more lies 0.84 eV higher.", "The polarisations' onsets lie close together: their spread, from where one reaches 1 per μm to where all do, is 0.02 eV.", "Up to 12 eV, the mean ε₂, smoothed, has peaks of 7.1 at 5.7 eV and 3.9 at 10.7 eV."]}, "run_times": {"this_property": ["HSE06 single point with band energies (16 atoms, 24 k-points, bands at 4 k-points): 21 s on 16 vCPUs (AMD EPYC).", "r²SCAN single point with independent-particle optics, 2 runs (16 atoms, 84 k-points): 22 s (1 k-point for the optics, 46 empty bands) and 7.5 min (70 empty bands) on 4 vCPUs (AMD EPYC).", "Together these used 37 vCPU-minutes."]}}